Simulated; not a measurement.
{"formula": "CsCo2PuBr8", "space_group": "R-3", "property": "electric field gradients and quadrupole couplings", "method": {"name": "r²SCAN+U (U = 2.3 eV on Co and 1 eV on Pu)", "program": "dft", "known_error": "In our tests on 74 crystals, none a known magnet or with a U, 83 quadrupole couplings lay typically 10% from the measured ones, but small ones can be far off, and in four salts with nearly degenerate d orbitals Fe's Mössbauer splittings were mostly 1.6 to 3 times too large."}, "notes": ["The gradients are for atoms at rest. Vzz is the tensor's principal value of largest size. A coupling is the size of eQVzz/h, for the isotope's tabulated quadrupole moment Q (Stone, IAEA, INDC(NDS)-0833, 2021). A site's number counts its element's sites in the structure's order.", "Spin–orbit coupling is left out, which can move the gradients at and beside Pu. In our tests it moved some heavy elements' by next to nothing, and Bi's in Bi₂Se₃ by over half.", "The gradients are those of the magnetic state, whose order, uneven filling of the orbitals or slight distortion can give a site a gradient or an asymmetry that the structure's symmetry forbids. Where it makes a site's atoms differ, the largest is given. An NQR line leaves out the hyperfine field of that order, which would split it.", "The remaining notes are on the crystal's structure and ground state.", "In our tests on five chlorides and bromides, the gap in r²SCAN with a U was up to 1.5 eV too narrow.", "r²SCAN+U can choose the wrong magnetic order, or give one to a crystal that really has none."], "caution": "The crystal's structure or ground state is in some doubt; see the notes after the results.", "values": {"sites": {"Cs": {"Vzz_1e21_V_per_m2": 3.14, "asymmetry": 0.0, "isotope": "133Cs", "quadrupole_coupling_size_MHz": 0.261, "highest_NQR_line_MHz": 0.056}, "Co": {"Vzz_1e21_V_per_m2": 0.65, "asymmetry": 0.0, "isotope": "59Co", "quadrupole_coupling_size_MHz": 6.62, "highest_NQR_line_MHz": 1.42}, "Pu": {"Vzz_1e21_V_per_m2": null}, "Br1": {"Vzz_1e21_V_per_m2": 22.7, "asymmetry": 0.0, "Vzz_axis": "along c (towards a neighbouring Co)", "isotope": "79Br", "quadrupole_coupling_size_MHz": 169, "highest_NQR_line_MHz": 84.6}, "Br2": {"Vzz_1e21_V_per_m2": 18.2, "asymmetry": 0.64, "Vzz_axis": "at 16° to its shortest bond (to Co)", "isotope": "79Br", "quadrupole_coupling_size_MHz": 136, "highest_NQR_line_MHz": 72.4}}}, "structure": {"cell": {"a": 6.935, "c": 29.778}, "sites": [["Cs", "3a", 0, 0, 0], ["Co", "6c", 0, 0, 0.2494], ["Pu", "3b", 0, 0, 0.5], ["Br", "6c", 0, 0, 0.3281], ["Br", "18f", -0.0073, 0.3403, 0.4445]], "relaxed_in": "r²SCAN+U (U = 2.3 eV on Co and 1 eV on Pu)", "starting_structure": "a calculated one from the Alexandria database"}, "ground_state": {"method": "r²SCAN+U", "program": "dft", "energy_above_hull_meV_per_atom": 59, "magnetic_order": "ferrimagnetic", "kind_of_order_is_decided_in_this_method": false}, "notes_on_the_results": {"notes": ["In 10²¹ V/m², Vzz comes out as −6.53 (asymmetry 0.00) at Pu. That isn't given as a value, since the f shell may be partly filled, and this calculation can't be relied on for which of its orbitals are filled.", "By Löwdin's projections, Br1's p orbital along the axis of Vzz holds 1.73 electrons, and the two across it 1.90 each on average; Br2's p orbital along the axis of Vzz holds 1.73 electrons, and the two across it 1.85 each on average. These counts move charge from anions to cations, so they compare only between sites with like neighbours, and to about 0.03 electron. In our tests an imbalance of under 0.2 electron followed the gradient poorly.", "The remaining notes are on the crystal's structure and ground state.", "The ground state's moments on plutonium are the spins alone, without the orbital moments that spin–orbit coupling brings. The real moments on plutonium, and their order, may be quite different, or they may vanish.", "The magnetic order is undecided, since the lowest states are too close to rank with confidence.", "The electrons with a U may settle in several states, and this is the lowest that a search found in this cell."]}, "run_times": {"this_property": ["r²SCAN+U single point with electric field gradients (12 atoms, 128 k-points, spin-polarised): 52 s on 16 vCPUs (Intel Xeon).", "r²SCAN+U single point (12 atoms, 128 k-points, spin-polarised): 28 s on 16 vCPUs (Intel Xeon).", "Together these used 21 vCPU-minutes."]}}